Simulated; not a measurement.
{"formula": "Ge13Si16P3", "space_group": "P1", "property": "plasma frequency and Fermi velocity", "method": {"name": "r²SCAN", "program": "The DFT code and BoltzTraP2 26.3.1", "known_error": "In our tests on 28 metals, its plasma frequencies missed the measured ones by 13% in the median and were mostly too high, most of all in the magnets Fe and FeSn, at 1.7 and 2.6 times the measured."}, "notes": ["BoltzTraP2 interpolated the bands from 1298 irreducible k-points. The sums over the Fermi surface are at 300 K, without spin–orbit coupling. The plasma frequency is Drude's, unscreened. All electrons are taken to have one mean free path λ, which isn't calculated. Correlations that make electrons heavier are left out."], "values": {"plasma_frequency_eV": 2.04, "rms_fermi_velocity_1e5_m_per_s": 3.91, "resistivity_times_mean_free_path_1e-16_ohm_m2": 49.3, "lowest_plasma_frequency_eV": 1.44, "highest_plasma_frequency_eV": 2.5, "resistivity_times_mean_free_path_along_best_axis_1e-16_ohm_m2": 35.2, "resistivity_times_mean_free_path_along_worst_axis_1e-16_ohm_m2": 86.8}, "structure": {"cell": {"a": 5.43, "b": 11.107, "c": 12.226, "alpha": 64.72, "beta": 89.52, "gamma": 89.71}, "sites": [["Ge", "1a", 0, 0, 0], ["Ge", "1a", 0.0042, 0.7434, 0.503], ["Ge", "1a", 0.2347, 0.4283, 0.3745], ["Ge", "1a", 0.2506, 0.6756, 0.8729], ["Ge", "1a", 0.2534, 0.0578, 0.615], ["Ge", "1a", 0.2529, 0.8098, 0.1266], ["Ge", "1a", 0.504, 0.3754, 0.2402], ["Ge", "1a", 0.4941, 0.4926, 0.5027], ["Ge", "1a", 0.4997, 0.2398, 1.0032], ["Ge", "1a", 0.736, 0.9365, 0.8714], ["Ge", "1a", 0.747, 0.5688, 0.112], ["Ge", "1a", 0.9911, 0.6235, 0.25], ["Ge", "1a", 0.9979, 0.8669, 0.7442], ["Si", "1a", 0.234, 0.306, 0.1252], ["Si", "1a", 0.2423, 0.5517, 0.6322], ["Si", "1a", 0.2498, 0.1846, 0.8707], ["Si", "1a", 0.2515, 0.9378, 0.3804], ["Si", "1a", 0.4898, 0.75, 0.9939], ["Si", "1a", 0.4989, 0.8716, 0.2558], ["Si", "1a", 0.5113, 0.6064, 0.7522], ["Si", "1a", 0.536, 0.9911, 0.4987], ["Si", "1a", 0.7358, 0.6846, 0.3779], ["Si", "1a", 0.7462, 0.0549, 0.1349], ["Si", "1a", 0.7443, 0.304, 0.6261], ["Si", "1a", 0.7513, 0.4248, 0.8765], ["Si", "1a", 0.9871, 0.2401, 0.4981], ["Si", "1a", 1.0015, 0.12, 0.256], ["Si", "1a", 1.0012, 0.4901, 0.997], ["Si", "1a", 1.0003, 0.3648, 0.7495], ["P", "1a", 0.4944, 0.1275, 0.745], ["P", "1a", 0.7307, 0.7964, 0.6292], ["P", "1a", 0.7433, 0.1812, 0.375]], "relaxed_in": "r²SCAN", "starting_structure": "a calculated one from the Open Quantum Materials Database"}, "ground_state": {"method": "r²SCAN", "program": "dft", "energy_above_hull_meV_per_atom": 96, "magnetic_order": "none"}, "notes_on_the_results": {"notes": ["The plasma frequency is 2.50 eV at 23° from a, 2.04 at 8° from [1−10] and 1.44 at 7° from the normal to the ab plane, with a root mean square of 2.04. On their own k-mesh, these sums have 0.22 states per eV and atom at the Fermi level.", "The resistivity times λ is 35.2 × 10⁻¹⁶ Ω m² at 22° from a, 48.0 at 8° from [1−10] and 86.8 at 8° from the normal to the ab plane, with a harmonic mean of 49.3.", "The remaining notes are on the crystal's structure and ground state.", "The ground state's Fermi level lies about 0.8 eV above a gap of about 0.3 eV, with 3 electrons between them for every 32 atoms."]}, "run_times": {"this_property": ["r²SCAN single point with band energies, 8 runs (32 atoms, 84 k-points): from 43 s (bands at 58 k-points) to 12 min (bands at 320 k-points) on 16 vCPUs, summing to 39 min.", "BoltzTraP2, band interpolation and Boltzmann transport, 4 runs (32 atoms, 8 bands): from 4 s (58 irreducible k-points) to 9 s (1,298 irreducible k-points) on 4 vCPUs (AMD EPYC), summing to 22 s.", "Together these used 10 vCPU-hours."]}}